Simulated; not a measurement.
{"formula": "C17H16ClNO", "space_group": "P2_1", "property": "refractive index and optical absorption", "method": {"name": "r²SCAN+rVV10 by independent particles, moved to HSE06's gap, without excitons, local fields, phonons or spin–orbit coupling", "program": "dft", "known_error": "In our tests on three crystals of molecules or rare-gas atoms the refractive index was 6 to 9% too high, partly because their relaxed cells are denser than the measured ones."}, "notes": ["Local fields, which are strong in a molecule or a molecular ion, would lower the index most along its bonds, and can halve the birefringence, though they hardly changed a carbonate's.", "The onsets rest on HSE06's gap, which is too narrow in such crystals, and leave out excitons, which lower a real edge and so take back much of that error, or reverse it. In our two tests, that gap lay 0.3 and 0.4 eV above the measured edge of absorption.", "Coordinates of k are in the reciprocal axes of the conventional cell.", "The remaining notes are on the crystal's structure and ground state.", "In a crystal of molecules, the gap in r²SCAN+rVV10 was typically 35 to 45% narrower than by G₀W₀ in our tests."], "values": {"refractive_index_at_long_wavelengths": 1.8, "electronic_permittivity": 3.23, "refractive_index_at_589_nm": 1.85, "refractive_index_at_589_nm_by_polarisation": {"at 41° from a": 1.7, "along b": 1.76, "at 36° from c": 2.07}, "birefringence_at_long_wavelengths": 0.313, "birefringence_at_589_nm": 0.373, "abbe_number": 18, "onset_of_direct_absorption_at_1_per_μm_eV": 4.1, "onset_above_band_gap_eV": 0.16, "onset_of_direct_absorption_at_10_per_μm_eV": 4.14, "direct_absorption_at_589_nm_per_μm": 0, "efficiency_of_an_ideal_solar_cell_0.5_μm_thick_by_direct_absorption_percent": 0.0}, "structure": {"cell": {"a": 5.086, "b": 8.849, "c": 15.415, "beta": 94.91}, "sites": [["C", "2a", 0.0295, 0, 0.4161], ["C", "2a", 0.04, 0.3808, 0.6397], ["C", "2a", 0.0777, 0.951, 0.8576], ["C", "2a", 0.0881, 0.5535, 0.1141], ["C", "2a", 0.0922, 0.8201, 0.7148], ["C", "2a", 0.1112, 0.4561, 0.9614], ["C", "2a", 0.1112, 0.5261, 0.5118], ["C", "2a", 0.1958, 0.9527, 0.772], ["C", "2a", 0.2039, 0.5499, 0.0308], ["C", "2a", 0.2318, 0.4544, 0.8841], ["C", "2a", 0.2558, 0.2896, 0.625], ["C", "2a", 0.3238, 0.434, 0.4961], ["C", "2a", 0.3404, 0.1603, 0.6827], ["C", "2a", 0.3979, 0.3175, 0.5532], ["C", "2a", 0.4182, 0.6448, 0.0186], ["C", "2a", 0.4467, 0.5487, 0.875], ["C", "2a", 0.4597, 0.1453, 0.0585], ["H", "2a", 0.0428, 0.6191, 0.294], ["H", "2a", 0.0585, 0.8839, 0.0326], ["H", "2a", 0.074, 0.8594, 0.3053], ["H", "2a", 0.0545, 0.6184, 0.468], ["H", "2a", 0.1179, 0.3361, 0.3042], ["H", "2a", 0.1345, 0.8528, 0.8974], ["H", "2a", 0.1174, 0.7133, 0.7497], ["H", "2a", 0.1508, 0.6476, 0.1563], ["H", "2a", 0.195, 0.072, 0.4041], ["H", "2a", 0.1607, 0.3807, 0.8312], ["H", "2a", 0.198, 0.8136, 0.6561], ["H", "2a", 0.294, 0.2191, 0.0669], ["H", "2a", 0.4104, 0.9418, 0.7843], ["H", "2a", 0.4312, 0.4546, 0.4395], ["H", "2a", 0.4353, 0.7461, 0.4574], ["H", "2a", 0.4928, 0.7188, 0.0712], ["O", "2a", 0.4273, 0.6165, 0.3101], ["N", "2a", 0.149, 0.0937, 0.7247], ["Cl", "2a", 0.3993, 0.0447, 0.2212]], "relaxed_in": "r²SCAN+rVV10", "starting_structure": "a measured one from the Crystallography Open Database"}, "ground_state": {"method": "r²SCAN+rVV10", "program": "dft", "energy_above_hull_meV_per_atom": 199, "magnetic_order": "none"}, "notes_on_the_results": {"notes": ["Every transition is moved up by 0.75 eV, which makes the least direct gap 4.10 eV, as in HSE06. The band gap in HSE06 is 3.94 eV, and without phonons nothing is absorbed between the two.", "The transition across r²SCAN+rVV10's least direct gap, at the zone-boundary point k = (0.5, 0, 0), is weak: its Kane energy 2|p|²/m is 0.03 eV, as a mean over polarisations. The first transition at that point whose mean Kane energy is 1 eV or more lies 0.05 eV higher. But absorption is strong just above that gap, so the transition across the least direct gap doesn't describe the edge.", "Some polarisation reaches 1 per μm at 4.10 eV, and at 4.32 eV all of them do, a spread of 0.22 eV. The first polarisation lies at 30° from c and the last at 35° from a, 90° apart.", "Up to 11 eV, the mean ε₂, smoothed by 0.1 eV, has peaks of 3.6 at 4.4 eV, 3.6 at 5.3 eV, 3.5 at 5.7 eV and 1.3 at 7.5 eV."]}, "run_times": {"this_property": ["HSE06 single point with band energies (72 atoms, 18 k-points, bands at 6 k-points): 48 s on 32 vCPUs (Intel Xeon).", "r²SCAN+rVV10 single point with independent-particle optics (72 atoms, 24 k-points, 272 bands, k·p interpolation between the k-points): 96 s on 16 vCPUs (Intel Xeon).", "r²SCAN+rVV10 single point with independent-particle optics (72 atoms, 24 k-points, 1 k-point for the optics, 100 empty bands): 53 s on 16 vCPUs (Intel Xeon).", "Together these used 65 vCPU-minutes."]}}